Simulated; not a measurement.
{"formula": "SrAgBiSe3", "space_group": "P2_1/m", "property": "surface energy and band edges", "of": {"face": "(1 0 -1)", "termination": "Sr, with Se at 1.13 Å beneath it as cut"}, "method": {"name": "r²SCAN+rVV10 on a slab, with HSE06 for the band edges that are marked so", "program": "dft", "known_error": "In our tests on ten faces, ionisation energies were on average 0.4 eV off in HSE06 and 0.8 in r²SCAN, and up to 1.1 and 1.7 too low (MgO), and seven faces' affinities 0.3 and 0.4 eV off on average, and up to 0.9 and 1.2; the surface energy is untested."}, "notes": ["The cut breaks 12.9 Sr–Se (3.16 to 3.30 Å) bonds per nm², for the two new faces together.", "The slab is bare and stoichiometric. A learned potential (PET-OMat) chose its cut and starting positions, from which r²SCAN+rVV10 relaxed it, with its middle held. A reconstruction may have been missed.", "The remaining notes are on the crystal's structure and ground state.", "r²SCAN+rVV10 puts Cu's and Ag's filled d levels too high, so such a compound's gap is typically 0.6 to 1.1 eV too narrow, and can close.", "With spin–orbit coupling a gap in r²SCAN+rVV10 is usually too narrow, so it needn't be nearer the real one than the gap without."], "structure": {"cell": {"a": 8.529, "b": 4.209, "c": 9.273, "beta": 103.56}, "sites": [["Ag", "2e", 0.0853, 0.25, 0.0844], ["Sr", "2e", 0.1922, 0.25, 0.746], ["Bi", "2e", 0.6749, 0.25, 0.6599], ["Se", "2e", 0.0954, 0.25, 0.3795], ["Se", "2e", 0.5682, 0.25, 0.34], ["Se", "2e", 0.7475, 0.25, 0.9915]], "relaxed_in": "r²SCAN+rVV10", "starting_structure": "a calculated one from the Alexandria database", "slab": {"atoms": 36, "thickness_A": 20.9, "surface_cell": {"a": 4.21, "b": 11.03, "gamma": 90.0}}}, "values": {"surface_energy_J_per_m2": 0.6, "ionisation_energy_eV": 3.59, "electron_affinity_eV": 2.4, "ionisation_energy_hse06_eV": 3.89, "electron_affinity_hse06_eV": 2.3, "gap_at_face_eV": 1.19, "tensile_surface_stress_averaged_over_directions_N_per_m": -0.4, "outer_atoms_move_out_from_slab_middle_A": {"Sr": -0.53}}, "ground_state": {"method": "r²SCAN+rVV10", "program": "dft", "energy_above_hull_meV_per_atom": 31, "magnetic_order": "none"}, "notes_on_the_results": {"notes": ["The values leave out spin–orbit coupling, which takes the crystal's gap from 1.19 to 0.60 eV, and can move both band edges."]}, "run_times": {"this_property": ["The learned potential PET-OMat, first guess at the structure, which DFT may not use (12 atoms): 11 s on 4 vCPUs (AMD EPYC).", "The learned potential PET-OMat, screening and relaxations of candidate slabs, 3 runs (at most 128 atoms): from 42 s (1 face) to 6.1 min (14 faces) on 16 vCPUs, summing to 7.7 min.", "r²SCAN+rVV10 relaxation in a fixed cell, 6 runs (8 k-points, cell with vacuum): from 24 s (24 atoms, 4 steps) to 64 s (36 atoms, 8 steps) on 16 vCPUs (Intel Xeon), summing to 4.1 min.", "r²SCAN+rVV10 single point, 6 runs (cell with vacuum): from 12 s (24 atoms, 10 k-points) to 33 s (36 atoms, 10 k-points) on 16 vCPUs (Intel Xeon), summing to 2.2 min.", "r²SCAN+rVV10 single point, 6 runs: from 12 s (12 atoms, 45 k-points) to 23 s (24 atoms, 6 k-points, cell with vacuum) on 4 vCPUs (Intel Xeon), summing to 93 s.", "r²SCAN+rVV10 single point with band energies, 3 runs (36 atoms, cell with vacuum): from 74 s (15 k-points, bands at 21 k-points) to 75 s (15 k-points, bands at 26 k-points) on 16 vCPUs (Intel Xeon), summing to 3.7 min.", "r²SCAN+rVV10 single point with band energies, 2 runs (12 atoms, bands at 1 k-point): 12 s (30 k-points) and 15 s (48 k-points) on 4 vCPUs (Intel Xeon).", "HSE06 single point with band energies (12 atoms, 48 k-points, bands at 2 k-points): 33 s on 16 vCPUs (AMD EPYC).", "HSE06 single point, 3 runs (24 atoms, 6 k-points, cell with vacuum): 72 s to 1.8 min each on 16 vCPUs (Intel Xeon), summing to 4.5 min.", "Together these used 6.2 vCPU-hours.", "These runs were for 3 cuts of its faces together."]}}